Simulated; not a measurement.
{"material": "amorphous SiO₂/largely crystalline HfO₂ with an oxide layer of 75% Ho and 25% U", "family": "dipole layers between amorphous silica and largely crystalline hafnia", "design": {"dopant": "U", "codopant": "Ho", "share": 75}, "added_cations_1e14_per_cm2": {"Ho": 5.44, "U": 1.81}, "method": "Learned potentials made this structure. NEP89 quenched the two films, and PET-MAD relaxed them, and then, with every mass set to 25 u, melted the middle of the stack at 5000 K, held it at 3200 K for 4.5 ps, cooled it to 1400 K in 9 ps and then to 100 K, and relaxed it. r²SCAN in our DFT code at 500 eV (PAW, Γ point, dipole correction) then relaxed it for up to 12 steps, towards 0.12 eV/Å. Atoms tagged 0 stayed where the potentials put them, and those tagged 2 moved as one body. The undoped stacks' and crystalline oxides' values were calculated beforehand in our DFT code, with the same PAW files. A threshold shift is the vacuum step of a blank, which is the same stack with a layer of HfO₂, less this stack's. The learned potential is poor for open 4f shells, so it melted Y in place of Ho, and only the DFT relaxation tells the two apart. There Ho is trivalent, with its 4f electrons held in the core, so their levels are left out of the gap.", "check_against_measurements": "This method missed its check: for six elements, differences between mean shifts were 0.32 V off, where 0.25 was allowed and predicting no change gives 0.44. That supports a large change's direction, and not its size. The other quantities are unchecked. No measured shift was compared for Ho. No measured shift was compared for U.", "limits": "There is no silicon channel, gate metal or fixed charge, and the layer was put at the interface by hand. The potentials have no explicit long-range electrostatics. PET-MAD's energies favour large dipoles more than r²SCAN's do, so it probably exaggerates differences between layers. The slab's free faces can set its gap. The melt's height is fixed by an assumed volume for each oxide, which the added thickness mostly repeats.", "note": "This is one small glass. Its step scatters from glass to glass by 0.6 to 1.2 V, depending on the layer, so only the mean of many is a prediction. A state's shares are as our DFT code divides it among the atoms, and another division would give other shares.", "caution": "Some of these results are doubtful; see the notes after them.", "zero_of_the_shifts": "The blank only adds HfO₂ to HfO₂, which should shift nothing, yet its vacuum step lies 0.26 ± 0.05 V from that of the stack with no layer, for an unknown cause. So the zero of these shifts is unsure by about that much, and those from the blank were mostly more negative than the measured ones. This layer's mean shift is negative from the blank and positive from the stack with no layer, so the calculation doesn't show which way it moves a threshold.", "threshold_shift_of_all_cells_V": {"mean": -0.225, "standard_error": 0.073, "cells": 126, "mean_from_the_stack_with_no_layer": 0.042}, "left_out_of_the_mean_because": "the gap was under 0.2 eV", "r2SCAN": {"vacuum_step_hafnia_less_silica_eV": -3.024, "slab_gap_eV": 0.021, "highest_filled_state_shares": {"Si": 0.05, "O": 0.95, "Hf": 0.0, "U": 0.0, "Ho": 0.0}, "lowest_empty_state_shares": {"Si": 0.0, "O": 0.1, "Hf": 0.0, "U": 0.9, "Ho": 0.0}, "threshold_shift_V": 1.158, "largest_force_left_eV_per_angstrom": 0.095, "dopants": {"Ho": {"effective_coordination_number": 5.24, "oxygen_bond_angstrom": 2.247, "share_of_its_oxygens_on_Si": 0.57, "share_of_its_oxygens_on_Hf": 0.5}, "U": {"effective_coordination_number": 4.01, "oxygen_bond_angstrom": 2.034, "share_of_its_oxygens_on_Si": 0.3, "share_of_its_oxygens_on_Hf": 0.6}}, "Si_O_Si_bridges": 39, "oxygens_on_one_Si": 18, "O_O_bonds": 0}, "structure_from_the_learned_potentials": {"cell_angstrom": [10.5, 10.5, 30.0], "elements": "Si O O O O Si O Si O O O O O O O O Si O O O O Si Si O Si Si Si Si O O O O O O O O O Si O O O Si Si O O O Si O Si Si Si Si O O Si O O O O O O O Si Si O O Si Si O Si O O O O O O O Hf O O O O O O Hf Hf Hf Hf Hf Hf Hf O O Hf Hf Hf Hf Hf Hf Hf Hf Hf Hf O O O O O Hf O O O Hf O O Hf O O O O O O O O O O O O O Hf O O Hf O O O O O Hf O O O O O O U O Ho O O O O O Ho Ho O O O U O O O Ho Ho Ho O O", "tags": "00000110011001011111111110001000100000011011111001110100100101001111111022111212111212111222212111111221221221112122111222122212221122221112211211111111111111111111111", "positions_angstrom": [[9.438, 1.567, 7.575], [3.667, 6.087, 7.735], [10.252, 8.343, 5.955], [7.912, 2.169, 7.728], [0.241, 3.894, 8.856], [4.02, 9.357, 16.94], [7.743, 2.247, 14.799], [0.986, 3.529, 7.483], [6.335, 0.138, 7.49], [6.563, 6.885, 12.475], [5.372, 0.905, 11.886], [3.45, 8.221, 9.258], [4.907, 9.695, 5.598], [1.212, 2.262, 10.786], [9.073, 8.654, 8.454], [2.308, 6.103, 17.118], [3.376, 4.911, 17.16], [6.326, 3.238, 11.553], [10.336, 8.98, 16.019], [6.317, 9.754, 13.806], [3.878, 9.485, 13.186], [6.214, 7.484, 11.013], [9.112, 2.047, 13.892], [2.979, 3.86, 15.949], [9.92, 4.841, 9.895], [6.342, 1.71, 7.845], [2.511, 9.424, 8.668], [1.383, 8.343, 6.158], [1.662, 5.794, 20.2], [2.467, 2.821, 7.605], [5.47, 8.047, 7.538], [5.261, 2.635, 7.029], [8.735, 2.231, 12.32], [9.355, 0.16, 6.794], [1.267, 4.969, 6.809], [10.402, 2.577, 6.719], [9.43, 6.233, 9.195], [3.481, 10.419, 6.01], [10.253, 1.352, 8.969], [1.787, 10.318, 9.788], [5.321, 6.694, 9.895], [2.72, 5.62, 6.488], [2.632, 10.478, 13.482], [8.535, 4.051, 10.378], [5.889, 1.804, 9.407], [5.579, 8.946, 11.283], [2.501, 2.577, 11.72], [7.583, 8.795, 6.209], [6.082, 9.27, 6.674], [5.334, 2.161, 10.865], [5.342, 9.947, 12.527], [8.279, 7.273, 8.872], [2.229, 6.995, 5.724], [10.315, 0.053, 11.436], [9.071, 9.065, 6.866], [2.196, 9.582, 5.439], [0.036, 5.343, 11.302], [1.453, 8.596, 7.764], [3.56, 4.339, 5.822], [7.325, 6.544, 7.863], [3.37, 10.364, 7.65], [7.732, 7.604, 10.409], [4.518, 7.212, 8.547], [3.714, 2.834, 6.508], [9.418, 8.478, 12.992], [7.916, 4.549, 13.022], [10.179, 9.861, 12.899], [7.899, 3.519, 11.763], [3.844, 2.774, 10.819], [0.611, 0.859, 10.243], [2.674, 1.108, 12.39], [3.457, 1.497, 5.579], [0.267, 9.79, 22.534], [3.771, 2.016, 22.742], [3.809, 1.54, 18.299], [5.673, 2.672, 16.85], [5.455, 3.694, 20.505], [7.27, 0.543, 24.123], [5.004, 2.641, 14.456], [7.266, 9.789, 22.536], [4.933, 5.326, 17.15], [7.334, 8.626, 18.807], [9.436, 6.537, 17.512], [5.518, 6.95, 24.554], [7.461, 4.52, 20.411], [3.769, 0.542, 24.122], [9.152, 7.144, 15.722], [7.18, 9.948, 20.308], [0.314, 9.862, 20.386], [2.018, 8.381, 23.019], [9.019, 3.134, 23.038], [9.017, 4.508, 24.508], [2.02, 1.693, 24.558], [8.843, 7.334, 19.245], [5.519, 8.38, 23.018], [1.96, 2.079, 19.027], [3.875, 1.964, 16.112], [9.047, 1.747, 18.704], [3.883, 9.955, 20.469], [3.517, 4.833, 20.416], [5.743, 2.192, 18.828], [7.268, 5.8, 24.133], [3.768, 5.8, 24.132], [9.241, 5.771, 20.474], [9.018, 6.949, 24.554], [5.517, 9.754, 24.485], [7.578, 3.242, 18.858], [2.016, 4.508, 24.507], [5.519, 3.132, 23.039], [5.461, 0.764, 20.378], [7.62, 8.473, 15.726], [5.073, 5.405, 14.336], [0.268, 5.799, 24.132], [4.07, 6.503, 19.646], [3.766, 4.54, 22.553], [0.269, 0.543, 24.122], [9.008, 0.557, 20.311], [5.529, 8.728, 20.923], [4.105, 9.051, 18.587], [0.267, 4.541, 22.552], [5.518, 4.508, 24.507], [7.269, 4.542, 22.552], [0.447, 0.585, 18.661], [0.269, 2.018, 22.743], [9.021, 9.753, 24.486], [2.017, 6.949, 24.552], [7.438, 5.813, 15.36], [3.768, 7.264, 22.737], [0.267, 7.263, 22.735], [9.019, 8.379, 23.019], [9.026, 3.273, 20.982], [0.151, 3.173, 18.873], [2.02, 3.132, 23.038], [9.019, 1.692, 24.56], [7.268, 7.263, 22.736], [7.27, 2.018, 22.744], [4.918, 0.093, 16.379], [10.374, 2.827, 14.48], [0.224, 4.436, 20.468], [5.521, 1.693, 24.561], [2.019, 9.755, 24.487], [2.112, 8.67, 20.829], [8.961, 8.629, 20.923], [3.764, 9.788, 22.534], [4.707, 8.043, 16.314], [0.667, 0.157, 16.333], [10.2, 6.098, 14.383], [5.995, 7.514, 14.53], [2.389, 9.416, 16.865], [7.102, 6.076, 19.297], [2.032, 3.288, 20.857], [2.18, 0.646, 20.423], [9.224, 0.972, 16.793], [5.58, 7.156, 18.274], [1.23, 4.45, 14.421], [2.276, 3.737, 12.782], [1.678, 1.77, 16.87], [7.146, 0.761, 18.479], [6.308, 4.078, 14.858], [3.128, 3.998, 18.577], [0.14, 8.421, 19.014], [2.712, 0.711, 14.923], [9.011, 6.455, 12.354], [7.194, 0.144, 15.748], [2.101, 7.452, 18.798], [9.46, 0.413, 14.011], [1.199, 9.708, 13.554]]}, "structure_after_r2SCAN": {"cell_angstrom": [10.5, 10.5, 30.0], "elements": "Si O O O O Si O Si O O O O O O O O Si O O O O Si Si O Si Si Si Si O O O O O O O O O Si O O O Si Si O O O Si O Si Si Si Si O O Si O O O O O O O Si Si O O Si Si O Si O O O O O O O Hf O O O O O O Hf Hf Hf Hf Hf Hf Hf O O Hf Hf Hf Hf Hf Hf Hf Hf Hf Hf O O O O O Hf O O O Hf O O Hf O O O O O O O O O O O O O Hf O O Hf O O O O O Hf O O O O O O U O Ho O O O O O Ho Ho O O O U O O O Ho Ho Ho O O", "tags": "00000110011001011111111110001000100000011011111001110100100101001111111022111212111212111222212111111221221221112122111222122212221122221112211211111111111111111111111", "positions_angstrom": [[9.438, 1.567, 7.575], [3.667, 6.087, 7.735], [10.252, 8.343, 5.955], [7.912, 2.169, 7.728], [0.241, 3.894, 8.856], [4.118, 9.255, 16.747], [7.789, 2.25, 14.717], [0.986, 3.529, 7.483], [6.335, 0.138, 7.49], [6.593, 6.873, 12.382], [5.329, 0.924, 11.838], [3.45, 8.221, 9.258], [4.907, 9.695, 5.598], [1.172, 2.269, 10.765], [9.073, 8.654, 8.454], [2.426, 5.996, 16.928], [3.497, 4.809, 16.924], [6.311, 3.245, 11.511], [10.424, 8.903, 15.883], [6.296, 9.738, 13.692], [3.857, 9.428, 12.974], [6.241, 7.485, 10.934], [9.132, 2.012, 13.794], [3.056, 3.773, 15.735], [9.935, 4.848, 9.872], [6.342, 1.71, 7.845], [2.511, 9.424, 8.668], [1.383, 8.343, 6.158], [1.845, 5.648, 19.957], [2.467, 2.821, 7.605], [5.47, 8.047, 7.538], [5.261, 2.635, 7.029], [8.741, 2.233, 12.233], [9.355, 0.16, 6.794], [1.267, 4.969, 6.809], [10.402, 2.577, 6.719], [9.43, 6.233, 9.195], [3.481, 10.419, 6.01], [10.253, 1.352, 8.969], [1.798, 10.323, 9.792], [5.324, 6.671, 9.872], [2.72, 5.62, 6.488], [2.664, 10.455, 13.329], [8.517, 4.117, 10.365], [5.898, 1.789, 9.399], [5.652, 8.973, 11.156], [2.494, 2.596, 11.637], [7.583, 8.795, 6.209], [6.082, 9.27, 6.674], [5.309, 2.181, 10.823], [5.342, 9.939, 12.401], [8.291, 7.26, 8.822], [2.229, 6.995, 5.724], [10.29, 0.02, 11.386], [9.071, 9.065, 6.866], [2.196, 9.582, 5.439], [0.071, 5.311, 11.277], [1.453, 8.596, 7.764], [3.56, 4.339, 5.822], [7.339, 6.535, 7.816], [3.37, 10.364, 7.65], [7.755, 7.597, 10.356], [4.518, 7.212, 8.547], [3.714, 2.834, 6.508], [9.467, 8.404, 12.973], [7.909, 4.531, 12.987], [10.159, 9.824, 12.835], [7.879, 3.513, 11.71], [3.827, 2.807, 10.731], [0.609, 0.851, 10.223], [2.673, 1.118, 12.286], [3.457, 1.497, 5.579], [0.431, 9.626, 22.28], [3.936, 1.852, 22.488], [3.952, 1.375, 18.173], [5.774, 2.556, 16.713], [5.619, 3.529, 20.301], [7.434, 0.38, 23.869], [5.085, 2.685, 14.337], [7.43, 9.626, 22.282], [5.065, 5.218, 16.848], [7.473, 8.476, 18.554], [9.549, 6.45, 17.236], [5.682, 6.787, 24.3], [7.625, 4.384, 20.154], [3.934, 0.379, 23.867], [9.236, 7.16, 15.494], [7.333, 9.783, 20.062], [0.467, 9.695, 20.14], [2.182, 8.218, 22.764], [9.183, 2.971, 22.784], [9.181, 4.345, 24.254], [2.184, 1.53, 24.304], [8.982, 7.19, 18.985], [5.683, 8.217, 22.764], [2.101, 1.92, 18.82], [3.966, 1.884, 15.963], [9.195, 1.626, 18.512], [4.039, 9.829, 20.233], [3.688, 4.696, 20.162], [5.889, 2.043, 18.65], [7.432, 5.637, 23.879], [3.932, 5.637, 23.878], [9.404, 5.606, 20.178], [9.182, 6.786, 24.3], [5.681, 9.591, 24.231], [7.724, 3.11, 18.625], [2.18, 4.345, 24.253], [5.684, 2.969, 22.785], [5.63, 0.609, 20.206], [7.677, 8.473, 15.557], [5.152, 5.375, 14.135], [0.432, 5.636, 23.877], [4.253, 6.344, 19.366], [3.931, 4.377, 22.299], [0.433, 0.38, 23.868], [9.167, 0.384, 20.086], [5.68, 8.562, 20.674], [4.247, 8.898, 18.379], [0.432, 4.378, 22.298], [5.682, 4.345, 24.253], [7.433, 4.379, 22.298], [0.592, 0.438, 18.434], [0.433, 1.855, 22.489], [9.185, 9.59, 24.232], [2.181, 6.786, 24.298], [7.454, 5.858, 15.245], [3.933, 7.1, 22.483], [0.432, 7.1, 22.481], [9.183, 8.216, 22.765], [9.197, 3.115, 20.726], [0.309, 3.043, 18.635], [2.184, 2.969, 22.784], [9.184, 1.529, 24.306], [7.432, 7.1, 22.482], [7.435, 1.855, 22.49], [5.029, -0.005, 16.228], [10.449, 2.717, 14.362], [0.396, 4.295, 20.219], [5.686, 1.529, 24.307], [2.184, 9.592, 24.233], [2.284, 8.503, 20.598], [9.1, 8.456, 20.677], [3.928, 9.625, 22.28], [4.754, 7.926, 16.108], [0.789, 0.081, 16.132], [10.197, 6.01, 14.197], [6.062, 7.516, 14.381], [2.489, 9.335, 16.702], [7.231, 5.937, 19.055], [2.197, 3.14, 20.612], [2.304, 0.478, 20.222], [9.342, 0.895, 16.612], [5.733, 7.029, 18.004], [1.232, 4.398, 14.326], [2.292, 3.746, 12.708], [1.844, 1.701, 16.703], [7.288, 0.62, 18.284], [6.366, 4.104, 14.78], [3.322, 3.863, 18.33], [0.311, 8.242, 18.808], [2.872, 0.63, 14.776], [9.018, 6.413, 12.22], [7.275, 0.11, 15.579], [2.278, 7.324, 18.598], [9.374, 0.355, 13.907], [1.187, 9.768, 13.514]]}, "notes_on_the_results": {"known_limit": "Where our DFT code holds a lanthanide's 4f shell in the core, it uses pslibrary's PAW files with an added f projector. That projector was set by agreement with VASP, so a repeat in VASP isn't wholly independent. "}, "run_times": ["melt and quench of 2 cells with the learned potential PET-MAD, 64 runs (167 atoms): 2,405 to 5,706 s each on 4 vCPUs (AMD EPYC, Intel Xeon).", "r²SCAN relaxation in our DFT code, 128 runs (167 atoms): 357 to 2,439 s each on 16 vCPUs (AMD EPYC, Intel Xeon).", "HSE06 single point in our DFT code, 4 runs (167 atoms): 671 to 1,507 s each on 16 vCPUs (AMD EPYC, Intel Xeon)."]}